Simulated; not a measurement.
{"formula": "YMgInS4", "space_group": "Imma", "property": "point defect", "of": {"defect": "S vacancy", "site": ["S", "8h", 0, 0.0213, 0.2485]}, "method": {"name": "HSE06 supercell at one k-point, with the atoms held where r²SCAN left them after a search in PBEsol, and corrected for its size", "program": "VASP 6.6.1, with our DFT code for the band gap and the permittivities, and pydefect 0.10.1 for the correction", "known_error": "Seven anion vacancies' levels were 0.5 eV from measured ones on average."}, "notes": ["Charges from +2 to 0 were calculated, in a supercell of 56 atoms whose images lie 11.0 Å apart. There, at one mean-value k-point, away from Γ, VASP relaxed nine defect structures with PBEsol, and then, with r²SCAN, the best at each charge that the defect held. A relaxation stops, often at its first step in the second functional, once it is predicted to gain under 4 meV more in the first or 8 meV in the second, and that gain is counted. One that runs out of steps may have up to 50 meV left. The size correction (after Kumagai and Oba) uses a static permittivity of 12.4 to 12.7 by axis. Of two sites it is on the one that is lowest at a charge of +2, by 0.36 eV in PBEsol. Its other charges were started only there, and on another site its levels may differ.", "Only the nearest neighbours are listed, so longer bonds may be left out.", "The remaining notes are on the crystal's structure and ground state.", "The gap in r²SCAN is typically 20 to 30% too narrow, by our tests."], "caution": "Some of these results are doubtful; see the notes after them.", "structure": {"cell": {"a": 7.718, "b": 7.772, "c": 10.917}, "sites": [["Y", "4a", 0, 0, 0], ["Mg", "4c", 0.25, 0.25, 0.25], ["In", "4e", 0, 0.25, 0.6317], ["S", "8h", 0, 0.0213, 0.2485], ["S", "8i", 0.2446, 0.25, 0.0089]], "relaxed_in": "r²SCAN", "starting_structure": "a calculated one from the Alexandria database"}, "values": {"host_band_gap_eV": 1.72, "stable_charges": [2, 0], "further_charges_may_be_stable": true, "transition_levels": [{"charges": "+2/0", "above_valence_band_eV": 1.53, "below_conduction_band_eV": 0.19}]}, "ground_state": {"method": "r²SCAN", "program": "our DFT code", "energy_above_hull_meV_per_atom": 28, "magnetic_order": "none"}, "notes_on_the_results": {"notes": ["VASP then ran HSE06 on two of the defect's structures and on the perfect cell, with the atoms held. Those are the states that were stable in r²SCAN or might become so, and the hybrid hasn't tested any other charge. The valence-band top is the perfect cell's highest level, moved by r²SCAN's step from its k-point to the true top, and the gap of 1.7 eV is HSE06's by our DFT code.", "As the Fermi level rises through the gap, the defect's charge goes from +2 to 0. (+2/0) lies 1.53 eV above the valence-band top and 0.19 eV below the conduction-band bottom. It takes more than one electron at once (negative U), and there the charge +1 lies 0.11 eV higher by a hydrogen-like estimate. No negative state was found to be stable in the gap.", "Counting from the valence-band top, the study from r²SCAN's energies, in the same gap, has (+2/0) at 1.47 eV.", "At a charge of +2, one In atom nearby moves 1.1 Å away from the site, and then has 3 S at 2.38 to 2.40 Å. At a charge of 0, its nearest In (at first 2.48 Å away) moves about 0.55 Å inwards, its 2 nearest Mg (at first 2.62 Å away) move about 0.35 Å outwards, and its nearest Y (at first 2.72 Å away) moves about 0.2 Å outwards.", "No run was made at a negative charge, since the search stops where PBEsol shows no level of the defect's own for more electrons, so such a state isn't ruled out."]}, "run_times": {"this_property": ["Our DFT code, r²SCAN single point (14 atoms, 3×3×3 k-mesh): 11 s on 4 vCPUs (Intel Xeon).", "Our DFT code, HSE06 single point (14 atoms, 48 k-points): 53 s on 16 vCPUs (Intel Xeon).", "Our DFT code, r²SCAN single point with band energies (14 atoms, 4×4×4 k-mesh, bands at 4 k-points): 18 s on 4 vCPUs (Intel Xeon).", "Our DFT code, r²SCAN DFPT Γ-point phonons, permittivity and Born charges with their ground state (14 atoms, 4×4×4 k-mesh, 5×5×5 k-mesh for the density and further k-points of its own for the field's response): 68 s on 16 vCPUs (AMD EPYC).", "pydefect, finite-size charge corrections, 7 runs: 2 to 3 s each on 4 vCPUs (AMD EPYC), summing to 18 s.", "Its runs, timed or not, include those on the perfect crystal, and the semilocal search for the defect's structures."]}}